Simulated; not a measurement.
{"material": "amorphous SiO₂/largely crystalline HfO₂ with an oxide layer of 75% Ga and 25% Nd", "family": "dipole layers between amorphous silica and largely crystalline hafnia", "design": {"dopant": "Ga", "codopant": "Nd", "share": 25}, "added_cations_1e14_per_cm2": {"Ga": 5.44, "Nd": 1.81}, "method": "Learned potentials made this structure. NEP89 quenched the two films, and PET-MAD relaxed them, and then, with every mass set to 25 u, melted the middle of the stack at 5000 K, held it at 3200 K for 4.5 ps, cooled it to 1400 K in 9 ps and then to 100 K, and relaxed it. r²SCAN in our DFT code at 500 eV (PAW, Γ point, dipole correction) then relaxed it for up to 12 steps, towards 0.12 eV/Å. Atoms tagged 0 stayed where the potentials put them, and those tagged 2 moved as one body. The undoped stacks' and crystalline oxides' values were calculated beforehand in our DFT code, with the same PAW files. A threshold shift is the vacuum step of a blank, which is the same stack with a layer of HfO₂, less this stack's. The learned potential is poor for open 4f shells, so it melted La in place of Nd, and only the DFT relaxation tells the two apart. There Nd is trivalent, with its 4f electrons held in the core, so their levels are left out of the gap.", "check_against_measurements": "This method missed its check: for six elements, differences between mean shifts were 0.32 V off, where 0.25 was allowed and predicting no change gives 0.44. That supports a large change's direction, and not its size. The other quantities are unchecked. No measured shift was compared for Ga. No measured shift was compared for Nd.", "limits": "There is no silicon channel, gate metal or fixed charge, and the layer was put at the interface by hand. The potentials have no explicit long-range electrostatics. PET-MAD's energies favour large dipoles more than r²SCAN's do, so it probably exaggerates differences between layers. The slab's free faces can set its gap. The melt's height is fixed by an assumed volume for each oxide, which the added thickness mostly repeats.", "note": "This is one small glass. Its step scatters from glass to glass by 0.6 to 1.2 V, depending on the layer, so only the mean of many is a prediction. A state's shares are as our DFT code divides it among the atoms, and another division would give other shares.", "caution": "Some of these results are doubtful; see the notes after them.", "zero_of_the_shifts": "The blank only adds HfO₂ to HfO₂, which should shift nothing, yet its vacuum step lies 0.26 ± 0.05 V from that of the stack with no layer, for an unknown cause. So the zero of these shifts is unsure by about that much, and those from the blank were mostly more negative than the measured ones. This layer's mean shift is negative from the blank and positive from the stack with no layer, so the calculation doesn't show which way it moves a threshold.", "threshold_shift_of_all_cells_V": {"mean": -0.177, "standard_error": 0.075, "cells": 128, "mean_from_the_stack_with_no_layer": 0.088}, "r2SCAN": {"vacuum_step_hafnia_less_silica_eV": 1.649, "slab_gap_eV": 2.352, "highest_filled_state_shares": {"O": 0.95, "Si": 0.0, "Hf": 0.04, "Ga": 0.0, "Nd": 0.0}, "lowest_empty_state_shares": {"O": 0.68, "Si": 0.29, "Hf": 0.0, "Ga": 0.03, "Nd": 0.0}, "threshold_shift_V": -3.51, "largest_force_left_eV_per_angstrom": 0.108, "dopants": {"Ga": {"effective_coordination_number": 3.89, "oxygen_bond_angstrom": 1.843, "share_of_its_oxygens_on_Si": 0.32, "share_of_its_oxygens_on_Hf": 0.53}, "Nd": {"effective_coordination_number": 4.81, "oxygen_bond_angstrom": 2.369, "share_of_its_oxygens_on_Si": 0.2, "share_of_its_oxygens_on_Hf": 0.5}}, "Si_O_Si_bridges": 43, "oxygens_on_one_Si": 9, "O_O_bonds": 0}, "structure_from_the_learned_potentials": {"cell_angstrom": [10.5, 10.5, 29.0], "elements": "O O O O Si O Si O O O O O Si O O Si Si Si O Si Si O O O Si O Si O O Si O O O Si O O O O O Si Si O O Si O O O O O Si Si O O O O O O Si Si O Si O O O Si Si O O Si O O Si O Hf Hf O O O O O O O O O O O O Hf O O Hf Hf O O O Hf Hf O O Hf O Hf Hf O Hf Hf Hf Hf O O Hf O Hf O O O O O O O O O O Hf O O O O Hf Hf Hf Hf O O O O Hf O Hf O O Hf O O Ga O Ga O Ga O Nd O Ga Ga Nd O O O Ga O O O O O", "tags": "01001111001000010100011011110001001000001110110010001011111100011010110121211222221112211222122211121112112111222212111121112122211212222221211111111111111111111111", "positions_angstrom": [[7.958, 3.794, 7.732], [6.45, 8.495, 9.915], [5.118, 6.359, 5.432], [9.864, 5.05, 6.181], [1.939, 8.228, 9.979], [0.822, 3.192, 9.981], [3.189, 5.315, 10.44], [4.058, 1.326, 11.047], [9.252, 0.925, 7.883], [0.346, 1.408, 5.75], [4.738, 5.495, 10.895], [6.62, 9.999, 7.746], [1.799, 3.466, 8.694], [5.679, 4.941, 7.52], [5.818, 0.955, 5.573], [7.9, 0.509, 11.701], [1.825, 1.175, 6.428], [3.91, 10.256, 10.648], [1.164, 7.209, 6.638], [4.845, 2.131, 6.123], [5.746, 4.946, 5.888], [6.373, 3.664, 9.801], [5.242, 3.369, 12.202], [1.703, 10.051, 6.433], [0.711, 3.989, 11.42], [7.646, 0.604, 19.268], [8.616, 5.861, 11.783], [7.2, 5.054, 11.881], [5.318, 7.782, 7.761], [0.31, 5.913, 7.212], [3.46, 8.271, 6.087], [2.087, 4.864, 11.554], [8.858, 8.914, 8.912], [5.643, 9.071, 8.695], [2.476, 9.483, 10.847], [2.117, 8.838, 8.512], [7.311, 4.863, 5.423], [4.976, 3.59, 5.371], [1.847, 2.175, 7.716], [2.095, 8.552, 6.913], [9.519, 7.539, 9.488], [9.304, 1.116, 12.138], [6.575, 1.199, 12.234], [9.296, 1.217, 6.254], [9.901, 4.955, 11.447], [3.186, 4.108, 9.309], [4.357, 10.012, 9.012], [9.771, 6.56, 8.238], [8.484, 6.877, 10.514], [6.4, 3.652, 8.204], [5.002, 7.804, 6.161], [8.697, 2.614, 5.677], [0.374, 7.927, 10.283], [8.28, 0.032, 5.704], [7.803, 0.603, 10.046], [4.388, 1.49, 13.768], [2.769, 6.836, 10.025], [8.324, 10.393, 8.738], [5.016, 1.758, 12.354], [1.257, 0.619, 13.076], [6.719, 10.214, 6.108], [3.318, 1.574, 5.85], [5.481, 2.404, 7.633], [9.785, 1.656, 14.656], [10.473, 1.601, 13.206], [8.514, 4.124, 6.235], [0.534, 3.019, 12.669], [6.064, 8.851, 5.484], [5.9, 4.388, 11.171], [8.634, 6.759, 13.126], [1.253, 4.799, 7.945], [1.527, 9.757, 13.948], [6.261, 2.354, 21.805], [3.641, 9.466, 19.558], [7.726, 2.352, 23.198], [7.915, 9.393, 12.104], [10.149, 4.002, 19.946], [1.008, 5.855, 21.808], [1.009, 9.359, 21.805], [1.011, 2.358, 21.815], [8.984, 9.368, 21.607], [3.772, 7.608, 23.564], [10.182, 5.699, 18.152], [1.317, 10.233, 15.487], [8.311, 9.318, 17.447], [6.578, 4.1, 23.627], [3.735, 9.369, 21.608], [9.047, 9.47, 19.433], [5.029, 4.124, 16.18], [3.771, 4.106, 23.574], [5.148, 7.603, 22.098], [7.731, 5.851, 23.196], [7.698, 7.706, 19.56], [1.334, 7.607, 23.617], [8.987, 2.355, 21.616], [5.142, 0.605, 22.097], [3.504, 2.332, 19.425], [5.147, 2.216, 18.142], [2.593, 0.548, 19.141], [10.392, 0.608, 22.1], [4.943, 0.614, 20.049], [6.184, 7.544, 18.271], [0.83, 7.328, 18.167], [6.584, 7.602, 23.623], [6.247, 4.071, 18.198], [10.161, 9.436, 16.295], [7.731, 9.356, 23.194], [0.959, 3.929, 18.093], [10.025, 0.654, 20.054], [5.146, 9.364, 18.19], [2.481, 5.855, 23.194], [6.258, 9.354, 21.808], [2.479, 2.356, 23.202], [9.018, 4.106, 23.571], [8.126, 4.274, 14.998], [1.327, 0.604, 23.626], [0.41, 4.077, 16.154], [10.177, 2.335, 17.884], [4.816, 5.994, 17.938], [7.75, 2.891, 17.518], [9.018, 0.604, 23.572], [3.977, 6.299, 14.881], [7.594, 4.07, 19.76], [8.722, 5.804, 19.507], [6.575, 0.605, 23.623], [0.231, 9.34, 18.209], [3.769, 0.608, 23.57], [1.33, 4.108, 23.629], [10.396, 7.607, 22.095], [8.864, 2.341, 19.419], [9.281, 3.07, 16.022], [10.395, 4.104, 22.103], [7.341, 5.803, 17.841], [8.985, 5.857, 21.611], [9.023, 7.608, 23.564], [3.738, 5.852, 21.611], [2.48, 9.359, 23.192], [3.736, 2.36, 21.616], [5.143, 4.101, 22.102], [10.177, 7.558, 19.939], [6.259, 5.85, 21.812], [3.509, 5.822, 19.532], [4.945, 7.486, 19.996], [2.286, 5.714, 17.615], [6.254, 8.481, 11.728], [0.382, 8.711, 13.447], [9.108, 8.511, 13.362], [3.008, 9.131, 13.8], [3.717, 5.447, 16.459], [2.508, 7.719, 19.271], [6.636, 5.764, 14.877], [4.908, 4.186, 19.862], [7.065, 9.478, 16.032], [4.158, 7.831, 13.998], [4.114, 1.849, 15.964], [8.534, 9.329, 14.882], [5.755, 7.485, 13.161], [6.254, 7.832, 16.146], [6.07, 0.57, 18.352], [2.363, 4.129, 19.731], [0.321, 7.667, 16.26], [2.64, 2.814, 17.578], [6.136, 0.495, 16.375], [4.853, 9.581, 11.734]]}, "structure_after_r2SCAN": {"cell_angstrom": [10.5, 10.5, 29.0], "elements": "O O O O Si O Si O O O O O Si O O Si Si Si O Si Si O O O Si O Si O O Si O O O Si O O O O O Si Si O O Si O O O O O Si Si O O O O O O Si Si O Si O O O Si Si O O Si O O Si O Hf Hf O O O O O O O O O O O O Hf O O Hf Hf O O O Hf Hf O O Hf O Hf Hf O Hf Hf Hf Hf O O Hf O Hf O O O O O O O O O O Hf O O O O Hf Hf Hf Hf O O O O Hf O Hf O O Hf O O Ga O Ga O Ga O Nd O Ga Ga Nd O O O Ga O O O O O", "tags": "01001111001000010100011011110001001000001110110010001011111100011010110121211222221112211222122211121112112111222212111121112122211212222221211111111111111111111111", "positions_angstrom": [[7.958, 3.794, 7.732], [6.482, 8.481, 9.883], [5.118, 6.359, 5.432], [9.864, 5.05, 6.181], [1.964, 8.208, 9.982], [0.832, 3.171, 9.966], [3.206, 5.292, 10.434], [4.118, 1.283, 11.043], [9.252, 0.925, 7.883], [0.346, 1.408, 5.75], [4.752, 5.451, 10.891], [6.62, 9.999, 7.746], [1.799, 3.466, 8.694], [5.679, 4.941, 7.52], [5.818, 0.955, 5.573], [7.947, 0.456, 11.733], [1.825, 1.175, 6.428], [3.954, 10.216, 10.67], [1.164, 7.209, 6.638], [4.845, 2.131, 6.123], [5.746, 4.946, 5.888], [6.363, 3.635, 9.791], [5.252, 3.313, 12.201], [1.703, 10.051, 6.433], [0.741, 3.929, 11.434], [7.803, 0.38, 19.265], [8.644, 5.788, 11.804], [7.234, 4.979, 11.847], [5.318, 7.782, 7.761], [0.31, 5.913, 7.212], [3.46, 8.271, 6.087], [2.104, 4.832, 11.536], [8.858, 8.914, 8.912], [5.643, 9.071, 8.695], [2.52, 9.448, 10.842], [2.117, 8.838, 8.512], [7.311, 4.863, 5.423], [4.976, 3.59, 5.371], [1.847, 2.175, 7.716], [2.095, 8.552, 6.913], [9.522, 7.533, 9.504], [9.375, 1.049, 12.094], [6.631, 1.171, 12.254], [9.296, 1.217, 6.254], [9.922, 4.876, 11.456], [3.195, 4.102, 9.281], [4.357, 10.012, 9.012], [9.771, 6.56, 8.238], [8.524, 6.837, 10.542], [6.4, 3.652, 8.204], [5.002, 7.804, 6.161], [8.697, 2.614, 5.677], [0.395, 7.914, 10.253], [8.28, 0.032, 5.704], [7.813, 0.595, 10.068], [4.409, 1.362, 13.747], [2.787, 6.81, 10.0], [8.344, 10.397, 8.774], [5.059, 1.696, 12.37], [1.341, 0.458, 12.957], [6.719, 10.214, 6.108], [3.318, 1.574, 5.85], [5.481, 2.404, 7.633], [9.927, 1.477, 14.609], [10.586, 1.46, 13.157], [8.514, 4.124, 6.235], [0.632, 2.901, 12.635], [6.064, 8.851, 5.484], [5.909, 4.339, 11.184], [8.654, 6.663, 13.151], [1.253, 4.799, 7.945], [1.609, 9.564, 13.796], [6.417, 2.11, 21.759], [3.784, 9.226, 19.516], [7.882, 2.108, 23.151], [7.959, 9.338, 12.103], [10.311, 3.764, 19.874], [1.164, 5.61, 21.762], [1.165, 9.115, 21.758], [1.167, 2.113, 21.768], [9.14, 9.123, 21.561], [3.928, 7.364, 23.518], [10.343, 5.463, 18.082], [1.464, 10.01, 15.34], [8.521, 9.202, 17.412], [6.734, 3.856, 23.581], [3.891, 9.124, 21.562], [9.231, 9.248, 19.401], [5.229, 3.94, 16.05], [3.927, 3.862, 23.528], [5.304, 7.358, 22.052], [7.887, 5.607, 23.15], [7.873, 7.48, 19.477], [1.49, 7.363, 23.57], [9.143, 2.111, 21.569], [5.298, 0.36, 22.051], [3.664, 2.095, 19.393], [5.332, 2.011, 18.128], [2.748, 0.319, 19.103], [10.548, 0.363, 22.053], [5.09, 0.382, 19.996], [6.326, 7.297, 18.262], [0.986, 7.092, 18.089], [6.74, 7.358, 23.577], [6.436, 3.846, 18.217], [10.351, 9.287, 16.295], [7.887, 9.112, 23.147], [1.112, 3.68, 18.007], [10.199, 0.427, 19.994], [5.318, 9.123, 18.164], [2.637, 5.61, 23.147], [6.414, 9.11, 21.762], [2.635, 2.112, 23.156], [9.174, 3.862, 23.525], [8.239, 4.064, 14.909], [1.483, 0.36, 23.58], [0.534, 3.861, 16.078], [10.342, 2.091, 17.806], [4.972, 5.723, 17.895], [7.912, 2.661, 17.483], [9.174, 0.36, 23.526], [4.192, 6.147, 14.901], [7.754, 3.846, 19.734], [8.91, 5.576, 19.462], [6.731, 0.36, 23.576], [0.435, 9.113, 18.178], [3.925, 0.363, 23.524], [1.486, 3.864, 23.582], [10.552, 7.363, 22.049], [9.049, 2.099, 19.379], [9.386, 2.888, 15.964], [10.551, 3.86, 22.056], [7.497, 5.567, 17.774], [9.141, 5.613, 21.565], [9.179, 7.364, 23.518], [3.894, 5.608, 21.565], [2.636, 9.115, 23.146], [3.892, 2.115, 21.57], [5.299, 3.857, 22.056], [10.346, 7.308, 19.871], [6.415, 5.606, 21.766], [3.656, 5.569, 19.506], [5.099, 7.233, 19.949], [2.429, 5.48, 17.528], [6.324, 8.405, 11.72], [0.461, 8.55, 13.23], [9.189, 8.405, 13.36], [3.048, 8.846, 13.592], [3.877, 5.2, 16.428], [2.678, 7.48, 19.176], [6.77, 5.639, 14.952], [5.059, 3.954, 19.831], [7.241, 9.314, 16.052], [4.242, 7.618, 13.923], [4.392, 1.745, 15.966], [8.696, 9.246, 14.867], [5.854, 7.342, 13.106], [6.495, 7.642, 16.149], [6.224, 0.344, 18.356], [2.51, 3.886, 19.659], [0.444, 7.496, 16.184], [2.845, 2.599, 17.491], [6.257, 0.299, 16.359], [4.93, 9.518, 11.701]]}, "notes_on_the_results": {"known_limit": "Where our DFT code holds a lanthanide's 4f shell in the core, it uses pslibrary's PAW files with an added f projector. That projector was set by agreement with VASP, so a repeat in VASP isn't wholly independent. "}, "run_times": ["melt and quench of 2 cells with the learned potential PET-MAD, 64 runs (164 atoms): 2,640 to 5,559 s each on 4 vCPUs (AMD EPYC, Intel Xeon).", "r²SCAN relaxation in our DFT code, 128 runs (164 atoms): 117 to 1,167 s each on 16 vCPUs (AMD EPYC, Intel Xeon).", "HSE06 single point in our DFT code, 4 runs (164 atoms): 481 to 775 s each on 16 vCPUs (AMD EPYC, Intel Xeon)."]}